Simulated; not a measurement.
{"formula": "NaCuZrS3", "space_group": "Cmcm", "property": "phonon spectrum", "method": {"name": "harmonic phonons by finite displacements in r²SCAN", "program": "Our DFT code for the forces and phonopy 4.13 for the interpolation, with our own scripts for the force constants and sums", "known_error": "In our tests of r²SCAN, 11 of 136 crystals with a measured structure had an imaginary mode, and in 7 crystals whose lowest mode was at 20i to 73i cm⁻¹, VASP's lay within 9 cm⁻¹ of it."}, "notes": ["The force constants are from frozen waves at 6 distinct wavevectors, on a superlattice that is at least 7 Å across.", "The LO–TO splitting is from Born charges and ε∞ found by perturbation theory in our DFT code with r²SCAN.", "The optical frequencies at Γ are without the shift of the longitudinal modes.", "The zone's boundary is listed only where a wave doubles the cell.", "The dispersion's lines are in the reciprocal axes of the conventional cell, and run from Γ up to the wave that doubles the primitive cell. A point with * is interpolated, which is least sure for the lowest branches, and can make a real mode imaginary. At ζ = 0 the longitudinal modes have their shift for that direction. On a superlattice under 10 Å across, a low mode with * can be off by half or more, as one was in our test of HfVGe.", "A negative frequency is an imaginary one.", "Wavevectors q are in the reciprocal axes of the conventional cell. After ≡ comes the shortest equivalent one.", "The remaining notes are on the crystal's structure and ground state.", "r²SCAN puts Cu's and Ag's filled d levels too high, so such a compound's gap is typically 0.6 to 1.1 eV too narrow, and can close."], "caution": "Some of these results are doubtful; see the notes after them.", "values": {"has_imaginary_modes": true, "most_imaginary_frequency_cm-1": -13, "most_imaginary_at": "q = (1, 0, 0) ≡ (0, 1, 0)", "highest_frequency_cm-1": 342, "optical_frequencies_at_gamma_cm-1": [56, 71, 78, 79, 81, 84, 90, 102, 112, 114, 116, 123, 139, 141, 143, 148, 178, 192, 228, 229, 249, 258, 263, 264, 264, 282, 284, 289, 297, 311, 314, 330, 331], "highest_longitudinal_frequency_at_gamma_cm-1": 341, "frequencies_at_zone_boundary_cm-1": {"q = (1, 0, 0) ≡ (0, 1, 0)": [-13, 38, 55, 66, 66, 73, 79, 79, 82, 85, 106, 110, 111, 115, 120, 128, 142, 148, 175, 189, 192, 225, 226, 248, 259, 264, 265, 269, 271, 288, 289, 293, 325, 327, 329, 342], "q = (0, 0, 1/2)": [27, 27, 49, 49, 78, 78, 84, 84, 100, 100, 113, 113, 113, 113, 141, 141, 144, 144, 153, 153, 229, 229, 256, 256, 264, 264, 270, 270, 287, 287, 296, 296, 319, 319, 331, 331], "q = (1, 0, 1/2) ≡ (0, 1, 1/2)": [50, 50, 59, 59, 70, 70, 84, 84, 98, 98, 110, 110, 111, 111, 122, 122, 145, 145, 167, 167, 226, 226, 255, 255, 264, 264, 265, 265, 274, 274, 296, 296, 326, 326, 337, 337], "q = (1/2, 1/2, 0)": [55, 56, 68, 79, 86, 90, 91, 100, 102, 111, 112, 132, 132, 139, 156, 171, 181, 193, 206, 230, 230, 241, 246, 248, 249, 259, 273, 277, 283, 301, 304, 310, 310, 314, 316, 323], "q = (1/2, 1/2, 1/2)": [56, 56, 84, 84, 90, 90, 104, 104, 107, 107, 121, 121, 132, 132, 157, 157, 188, 188, 231, 231, 235, 235, 244, 244, 264, 264, 269, 269, 290, 290, 311, 311, 312, 312, 316, 316]}, "dispersion_cm-1": {"(ζ, 0, 0)": {"ζ = 0": [0, 0, 0, 56, 71, 78, 79, 81, 88, 90, 102, 113, 114, 116, 123, 139, 141, 143, 178, 192, 228, 229, 249, 258, 260, 264, 264, 282, 284, 289, 297, 311, 313, 314, 330, 331], "ζ = 1/2*": [51, 60, 68, 79, 86, 90, 91, 99, 102, 111, 112, 131, 133, 143, 149, 176, 181, 192, 206, 230, 230, 241, 246, 250, 250, 257, 275, 275, 284, 302, 304, 309, 309, 314, 316, 323], "ζ = 1": [-13, 38, 55, 66, 66, 73, 79, 79, 82, 85, 106, 110, 111, 115, 120, 128, 142, 148, 175, 189, 192, 225, 226, 248, 259, 264, 265, 269, 271, 288, 289, 293, 325, 327, 329, 342]}, "(0, ζ, 0)": {"ζ = 0": [0, 0, 0, 56, 71, 78, 79, 81, 84, 90, 102, 112, 114, 116, 123, 139, 141, 148, 176, 182, 192, 228, 229, 249, 258, 263, 264, 264, 283, 284, 293, 297, 311, 330, 331, 341], "ζ = 1/2*": [7, 26, 45, 58, 71, 72, 79, 82, 83, 83, 111, 112, 112, 112, 122, 133, 140, 148, 178, 184, 192, 227, 227, 249, 259, 264, 264, 266, 275, 289, 292, 293, 319, 327, 331, 341], "ζ = 1": [-13, 38, 55, 66, 66, 73, 79, 79, 82, 85, 106, 110, 111, 115, 120, 128, 142, 148, 175, 189, 192, 225, 226, 248, 259, 264, 265, 269, 271, 288, 289, 293, 325, 327, 329, 342]}, "(0, 0, ζ)": {"ζ = 0": [0, 0, 0, 56, 71, 79, 81, 84, 90, 98, 112, 114, 116, 123, 139, 141, 141, 143, 148, 178, 228, 229, 249, 258, 263, 263, 264, 282, 284, 289, 290, 297, 314, 326, 330, 331], "ζ = 1/4*": [9, 26, 46, 53, 65, 80, 83, 84, 87, 105, 112, 114, 115, 119, 141, 141, 142, 144, 147, 169, 228, 229, 251, 259, 263, 264, 264, 278, 285, 289, 291, 299, 315, 324, 331, 331], "ζ = 1/2": [27, 27, 49, 49, 78, 78, 84, 84, 100, 100, 113, 113, 113, 113, 141, 141, 144, 144, 153, 153, 229, 229, 256, 256, 264, 264, 270, 270, 287, 287, 296, 296, 319, 319, 331, 331]}}, "density_of_states": {"bin_width_cm-1": 20, "percent_of_modes": [0, 1, 5, 6, 10, 12, 8, 4, 4, 3, 1, 7, 8, 9, 7, 11, 4, 0], "percent_imaginary": "<0.1"}, "mean_frequency_cm-1": null, "zero_point_energy_meV_per_atom": null, "vibrational_entropy_J_per_K_mol_atoms": null, "isochoric_heat_capacity_J_per_K_mol_atoms": null}, "structure": {"cell": {"a": 3.704, "b": 12.969, "c": 9.782}, "sites": [["Na", "4c", 0, 0.2501, 0.25], ["Cu", "4c", 0, 0.5302, 0.25], ["Zr", "4a", 0, 0, 0], ["S", "4c", 0, 0.9229, 0.25], ["S", "8f", 0, 0.3693, 0.5604]], "relaxed_in": "r²SCAN", "starting_structure": "a calculated one from the Materials Project"}, "ground_state": {"method": "r²SCAN", "program": "our DFT code", "energy_above_hull_meV_per_atom": 0, "magnetic_order": "none"}, "notes_on_the_results": {"notes": ["There are imaginary modes at 1 of the 6 wavevectors that were calculated. The lowest calculated mode is 13i cm⁻¹ at the zone-boundary point q = (1, 0, 0) ≡ (0, 1, 0). It has 33% of its kinetic energy on Zr, 33% on S, 17% on Cu and 17% on Na, and moves the atoms mostly along c. Na moves furthest. So the crystal would probably distort at 0 K, unless zero-point motion prevents it. Heat can make such a structure stable, which harmonic phonons can't show.", "The sums over the modes don't count as values, since they need every mode to be real. With every imaginary mode taken as a real one of the same size, the sums over the zone give a mean frequency of 189 cm⁻¹, a zero-point energy of 35.1 meV per atom, and at 298 K an entropy of 31.9 and a heat capacity of 23.0 J/(K·mol of atoms)."]}, "run_times": {"this_property": ["Our DFT code, r²SCAN single point (12 atoms, 320 k-points): 30 s on 4 vCPUs (AMD EPYC).", "Our DFT code, r²SCAN single point, 54 runs: from 20 s (12 atoms, 320 k-points) to 79 s (24 atoms, 160 k-points) on 16 vCPUs, summing to 35 min.", "Our DFT code, r²SCAN DFPT permittivity and Born charges with their ground state (12 atoms, 120 k-points, 675-point k-mesh for the density and further k-points of its own for the field's response): 1.8 min on 16 vCPUs (AMD EPYC).", "phonopy, phonon spectrum and thermal properties from given force constants (12 atoms): 4 s on 4 vCPUs (AMD EPYC).", "phonopy, phonon density of states from given force constants (12 atoms): 2 s on 4 vCPUs (AMD EPYC).", "phonopy, phonon dispersion from given force constants (12 atoms): 2 s on 4 vCPUs (AMD EPYC).", "Together these used 9.9 vCPU-hours."]}}